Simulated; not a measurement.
{"series": "OH* → H* + O* on Ir(111)", "what_changes": "the layer that covers the face", "about": "These values are gathered from the members' own records, and the series may have further members that aren't given here. A pair of members is compared in the methods that have both. The methods disagree on it if two put it in opposite orders, each by more than any stated margin, and it's otherwise too close to tell if one is within that margin. Signs are counted likewise. A percentage is null where the mean size is within the margin. Agreement between methods doesn't show that they're right.", "quantities": [{"quantity": "the top above the reactants, in eV", "methods_and_checks": ["Plane-wave PAW DFT. rev-vdW-DF2 made the structures and vibrations, from starts that learned potentials proposed, and r²SCAN+rVV10, optB88-vdW and RPBE are single points on those structures. optB88-vdW is close kin to rev-vdW-DF2, so their agreement shows little. RPBE has no dispersion, so it binds large fragments too weakly, to the slab and to each other. A star marks what is adsorbed. Energies are electronic, with no zero-point energy unless they say so. PET-MAD ran with D3 dispersion. A covered cell keeps its whole layer, and no barrier to getting through that is counted. Against 15 barriers of small molecules on Ru, Rh, Ir and NiAl, derived from measurements (three are those of functionals that match molecular beams, one of them RPBE), the mean absolute error was 0.41 eV (46% of the mean size) in rev-vdW-DF2, 0.50 (55%) in r²SCAN+rVV10, 0.35 (39%) in optB88-vdW and 0.16 (18%) in RPBE. On average rev-vdW-DF2 put the 7 from the gas 0.56 eV (77%) too low, the 5 splittings on the surface 0.29 eV (31%) too low and the 3 recombinations 0.28 eV (22%) too high. In rev-vdW-DF2, 29 differences between them of over 0.2 eV (0.87 on average) were 58% off, and 86% had the right sign. So rev-vdW-DF2 missed our pass mark (0.2 eV and 25%, with differences under 50% off and 85% right in sign). RPBE met it. Trends between faces are barely tested. No measured case had a halogen, a precursor or a large ligand, or was on Mo or a silicide. That check is of clean faces. Among spectators only two values were checked, water's binding among O on Ru and CO's barrier to burning among O on Rh (with 0.44 of a layer, against the measured 0.5), and the mean absolute error was 0.18 eV (20% of the mean size) in rev-vdW-DF2, 0.33 (37%) in r²SCAN+rVV10, 0.18 (21%) in optB88-vdW and 0.27 (30%) in RPBE. These are too few for a pass."], "members": [{"member": "none", "rev-vdW-DF2": 0.92, "r²SCAN+rVV10": 1.03, "optB88-vdW": 0.96, "RPBE": 0.97}, {"member": "O*, 6 in the cell, or 5.8 a nm²", "note": "Its own record lists doubts.", "rev-vdW-DF2": 1.4, "r²SCAN+rVV10": 1.49, "optB88-vdW": 1.48, "RPBE": 1.51}, {"member": "O*, 10 in the cell, or 9.7 a nm²", "note": "Its own record lists doubts. ", "rev-vdW-DF2": 1.67, "r²SCAN+rVV10": 1.77, "optB88-vdW": 1.75, "RPBE": 1.85}], "agreement": {"margin": 0.05, "all methods but RPBE": {"on_each_member's_sign": {"agree": 3, "disagree": 0}, "on_each_pair's_order": {"agree": 3, "disagree": 0}}, "all methods": {"on_each_member's_sign": {"agree": 3, "disagree": 0}, "on_each_pair's_order": {"agree": 3, "disagree": 0}}, "r²SCAN+rVV10 against rev-vdW-DF2": {"on_each_member's_sign": {"agree": 3, "disagree": 0}, "on_each_pair's_order": {"agree": 3, "disagree": 0}, "mean_difference": 0.1, "mean_absolute_difference_as_percent_of_the_mean_size": 7.5, "mean_absolute_difference_in_changes_between_members_as_percent_of_their_mean_size": 2.7}, "optB88-vdW against rev-vdW-DF2": {"on_each_member's_sign": {"agree": 3, "disagree": 0}, "on_each_pair's_order": {"agree": 3, "disagree": 0}, "mean_difference": 0.0667, "mean_absolute_difference_as_percent_of_the_mean_size": 5.0, "mean_absolute_difference_in_changes_between_members_as_percent_of_their_mean_size": 5.3}, "RPBE against rev-vdW-DF2": {"on_each_member's_sign": {"agree": 3, "disagree": 0}, "on_each_pair's_order": {"agree": 3, "disagree": 0}, "mean_difference": 0.113, "mean_absolute_difference_as_percent_of_the_mean_size": 8.5, "mean_absolute_difference_in_changes_between_members_as_percent_of_their_mean_size": 17.3}}}]}